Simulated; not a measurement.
{"formula": "Na2CdSnS4", "space_group": "I-4", "property": "the gap and the moments in a hybrid functional", "method": {"name": "a hybrid functional, starting from the crystal as relaxed in r²SCAN+rVV10", "program": "dft", "settings": {"hybrid": "B3LYP"}, "run_in": "B3LYP", "as_run": ["The DFT code calculated the crystal as relaxed in r²SCAN+rVV10, with no atom moved, in B3LYP, which has 20% exact exchange at every range, with parameters fitted to molecules."], "in_general": "Bands and any moments are made self-consistent in the hybrid from the ground state's magnetic order, with atoms held and without spin–orbit coupling. The less a crystal screens, the more exact exchange it needs. In our tests against 125 nonmagnetic solids' measured gaps, HSE06 was mostly nearer where PBE0 gave under 5 eV, which averaged 0.5 too wide. PBE0 was nearer above. Beyond 6.5 eV both fell short. The DFT code gives the levels and the moments, and our own scripts find the band edges among them."}, "notes": ["The DFT code calculated the crystal as relaxed in r²SCAN+rVV10, with no atom moved, in B3LYP, which has 20% exact exchange at every range, with parameters fitted to molecules."], "values": {"band_gap_by_B3LYP_in_eV": 3.24}, "structure": {"cell": {"a": 6.538, "c": 9.685}, "sites": [["Na", "2a", 0, 0, 0], ["Na", "2c", 0, 0.5, 0.25], ["Cd", "2b", 0, 0, 0.5], ["Sn", "2d", 0, 0.5, 0.75], ["S", "8g", 0.2122, 0.2657, 0.6243]], "relaxed_in": "r²SCAN+rVV10", "starting_structure": "a calculated one from the Materials Project"}, "notes_on_the_results": {"notes": ["Band gap (B3LYP): 3.24 eV, direct, at Γ. r²SCAN+rVV10's own gap is 2.37 eV, and direct."]}, "run_times": {"this_calculation": ["B3LYP single point with band energies (8 atoms, 48 k-points, bands at 3 k-points): 29 s on 16 vCPUs (AMD EPYC)."]}}